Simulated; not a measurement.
{"formula": "K2MoO4", "space_group": "C2/m", "property": "lattice thermal conductivity", "of": {"temperature_K": 300}, "method": {"name": "the phonons' Boltzmann equation by relaxation times, with three-phonon and isotope scattering, and wave-like tunnelling between branches, on forces from r²SCAN", "program": "The DFT code and phono3py 4.13, with our own scripts for the force constants", "known_error": "In our tests near 300 K, some in PBEsol, crystals that were too anharmonic for this method or had imaginary modes came out at 0.3 to 4 times the measured value."}, "notes": ["An element's sites are numbered in the order in which the structure lists them.", "Wavevectors q are in the reciprocal axes of the conventional cell.", "The remaining notes are on the crystal's structure and ground state.", "In a wide-gap oxide of Ti, V, Nb, Ta, Mo or W, the gap in r²SCAN is typically 0 to 15% below the measured edge of absorption, by our tests."], "caution": "Some of these results are doubtful; see the notes after them.", "structure": {"cell": {"a": 12.344, "b": 6.052, "c": 7.513, "beta": 115.57}, "sites": [["K", "4i", 0.01, 0, 0.2352], ["K", "4i", 0.3443, 0, 0.2521], ["Mo", "4i", 0.3246, 0, 0.7751], ["O", "4i", 0.1682, 0, 0.6188], ["O", "4i", 0.4122, 0, 0.6405], ["O", "8j", 0.1422, 0.2616, 0.0746]], "relaxed_in": "r²SCAN", "starting_structure": "a measured one from the Crystallography Open Database"}, "values": {"conductivity_W_per_m_K": null}, "ground_state": {"method": "r²SCAN", "program": "dft", "energy_above_hull_meV_per_atom": 0, "magnetic_order": "none"}, "notes_on_the_results": {"notes": ["The conductivity isn't settled, since the fitted force constants give imaginary phonons, among them one of 5i cm⁻¹ at q = (1, 0, 1/2) (in the Brillouin zone of C2/m), with 60% of its kinetic energy on O (26% on O3 and 17% on O2) and 36% on K (31% on K2), which may be the fit's error or a real instability.", "With the imaginary modes simply left out, phono3py gives 0.85 W/(m K) at 300 K, as a mean over directions, with principal values from 0.75 to 0.93. That is by relaxation times and tunnelling, and without four-phonon scattering. It may be far off, and counts as no value. In our test in DFT, five real crystals with modes of up to 110i cm⁻¹ came out at 0.3 to 1.9 times their measured conductivities.", "In its harmonic spectrum, by frozen waves, a mode at Γ or on the zone's boundary is too soft, beside the calculation's noise, to be sure of its frequency or that it's real."]}, "run_times": {"this_property": ["Drawing of randomly displaced supercells: 2 s on 4 vCPUs (AMD EPYC).", "r²SCAN single point, 50 runs: from 8 s (70 atoms, 4 k-points) to 18 s (70 atoms, 2×2×2 k-mesh) on 16 vCPUs (AMD EPYC), summing to 8.9 min.", "r²SCAN single point, 54 runs: from 12 s (42 atoms, 4 k-points) to 26 s (42 atoms, 2×2×2 k-mesh) on 4 vCPUs (AMD EPYC), summing to 18 min.", "r²SCAN DFPT permittivity and Born charges with their ground state (14 atoms, 36 k-points, further k-points of its own for the field's response): 15 s on 16 vCPUs (AMD EPYC).", "phono3py, harmonic phonons, after a fit of force constants to given forces (14 atoms, 630 q-points): 63 s on 16 vCPUs (AMD EPYC).", "phono3py, phonon Boltzmann transport by relaxation times with three-phonon scattering, after a fit of force constants to given forces (14 atoms, 630 q-points): 4.6 min on 16 vCPUs (AMD EPYC).", "Together these used 5.1 vCPU-hours."]}}